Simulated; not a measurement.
{"formula": "Cu3(SeO3)2Cl2", "space_group": "C2/m", "property": "altermagnetism and spin splitting", "method": {"name": "r²SCAN+U+rVV10 (U = 3 eV on Cu)", "program": "dft", "known_error": "Its classing of a given order agreed with a second analysis for all 137 antiferromagnets in our tests, so it is as sure as the calculated order and structure."}, "notes": ["The remaining notes are on the crystal's structure and ground state.", "In our tests on ten oxides and oxychlorides of divalent Cu, the gap in r²SCAN with a U missed measured ones by 0.4 eV on average, and was from 1.0 too narrow to 0.4 too wide.", "r²SCAN+U+rVV10 can choose the wrong magnetic order, or give one to a crystal that really has none."], "structure": {"cell": {"a": 8.951, "b": 6.189, "c": 7.529, "beta": 111.29}, "sites": [["Cu", "2a", 0, 0, 0], ["Cu", "4i", 0.4226, 0, 0.1712], ["Se", "4i", 0.1575, 0, 0.734], ["Cl", "4i", 0.2889, 0, 0.3711], ["O", "4i", 0.3527, 0, 0.8667], ["O", "8j", 0.0812, 0.1912, 0.8506]], "relaxed_in": "r²SCAN+U+rVV10 (U = 3 eV on Cu)", "starting_structure": "a measured one from the Crystallography Open Database"}, "values": {"is_altermagnet": false, "largest_spin_moment_within_a_sphere_μB": 0.69}, "ground_state": {"method": "r²SCAN+U+rVV10", "program": "dft", "energy_above_hull_meV_per_atom": 6, "magnetic_order": "antiferromagnetic"}, "notes_on_the_results": {"notes": ["In the calculated order, spins are parallel out to 3.34 Å, and opposed in 2/3 of the Cu1–Cu2 pairs at 3.52 Å and in all of the Cu2–Cu2 pairs at 4.47 Å. An element's sites are numbered as they come in the structure. The real crystal's pattern can be another.", "It isn't an altermagnet, since a translation takes one spin's atoms to the other's, which makes the two spins' bands the same at every k-point. None of the orders that were searched is one."]}}